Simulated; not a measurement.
{"formula": "Rb2LiYbF6", "space_group": "Fm-3m", "property": "orbital make-up of the electronic states", "method": {"name": "r²SCAN, with Löwdin's projections of the states", "program": "our DFT code", "known_error": "In our tests on 61 crystals, our DFT code and VASP agreed within 0.05 eV on a centre and 1 point on a share nine times in ten, but another choice of orbitals often changes a share by 10 to 60% of itself, and typically moves a centre by 0.1 eV, or by 0.3 for an early metal's d and 0.7 for a metal's p."}, "notes": ["Our DFT code projects the states on free atoms' orbitals, made orthogonal by Löwdin's method, and our own script averages over energy, so counts and shares are approximate.", "A shell's centre is the mean energy of the middle 80% of its filled states, over all its element's atoms, and its marks are the means around their 10% and 90% points. Its count includes its share of the bonds, so a formally empty shell has one too.", "What a shell has below the lowest energy that is counted, as in the 2s bands of N, O and F, is left out, so its count can be short.", "Energies are from the valence-band top, and states are counted down to −12 eV, or −17 for Rb 4p. A shell may have gaps between its marks, so its centre is a mean and needn't be a level. Weight in a distant band can pull a mark far out, and the centre too.", "The shares of the highest filled and the lowest empty state are means over any states that are degenerate with them. Those within 0.3 eV can differ, since a flatter band nearby can outweigh that state.", "The rest of the states lies in shells that aren't named, such as most elements' outer s, or in no orbital, as between the atoms. Most metals' empty p shells aren't projected on, so their neighbours' counts and shares take in part of that weight.", "The d shell of Yb is wide enough to take in part of the neighbours' states, so its weight in the filled states can be too high.", "These states are calculated without spin–orbit coupling, which would split Rb 4p and Yb 4f.", "The remaining notes are on the crystal's structure and ground state.", "r²SCAN binds trivalent Yb too weakly, by about 0.6 eV for each Yb atom beyond its usual error, and divalent YbCl₂ by 0.4, in our tests against measurement. It also puts Yb's filled 4f levels too high, which narrows the gap of a compound of divalent Yb or closes it.", "Beside the open 4f shell of trivalent Ce, Eu or Yb, the gap in r²SCAN usually opens at the 4f levels, and was 4 to 8 times too narrow in our tests on five oxides.", "With spin–orbit coupling a gap in r²SCAN is usually too narrow, so it needn't be nearer the real one than the gap without.", "r²SCAN can choose the wrong magnetic order, or give one to a crystal that really has none."], "caution": "The crystal's structure or ground state is in some doubt; see the notes after the results.", "values": {"filled_shells": {"Rb 4p": {"electrons_per_atom": 5.9, "centre_eV": -8.57, "lower_mark_eV": -8.7, "upper_mark_eV": -8.2}, "Yb 5d": {"electrons_per_atom": 1.1, "centre_eV": -3.59, "lower_mark_eV": -7.3, "upper_mark_eV": -2.9}, "Yb 4f": {"electrons_per_atom": 13.0, "centre_eV": -1.1, "lower_mark_eV": -2.6, "upper_mark_eV": -0.1}, "F 2p": {"electrons_per_atom": 5.7, "centre_eV": -2.84, "lower_mark_eV": -3.8, "upper_mark_eV": -2.0}}, "shares_within_0.3_eV_of_the_valence_band_top_percent": {"Yb 4f": 95, "F 2p": 4}, "shares_within_0.3_eV_of_the_conduction_band_bottom_percent": {"Yb 4f": 95, "F 2p": 5, "the rest": 1}, "shares_of_the_highest_filled_state_percent": {"Yb 4f": 91, "F 2p": 8}, "shares_of_the_lowest_empty_state_percent": {"Yb 4f": 96, "F 2p": 3, "the rest": 1}, "other_spins_edge_below_the_valence_band_top_eV": 0.93, "other_spins_edge_above_the_conduction_band_bottom_eV": 4.95, "top_and_bottom_have_opposite_spins": false}, "structure": {"cell": {"a": 8.477}, "sites": [["Rb", "8c", 0.25, 0.25, 0.25], ["Li", "4a", 0, 0, 0], ["Yb", "4b", 0.5, 0.5, 0.5], ["F", "24e", 0.2479, 0, 0]], "relaxed_in": "r²SCAN", "starting_structure": "a guess, made by putting other elements into another crystal's structure, and relaxing or resizing it with learned potentials"}, "ground_state": {"method": "r²SCAN", "program": "our DFT code", "energy_above_hull_meV_per_atom": 2, "magnetic_order": "ferromagnetic", "kind_of_order_is_decided_in_this_method": false}, "notes_on_the_results": {"notes": ["The highest energy at which Rb 4p holds most of the states is −8.38 eV, and the next band begins 4.05 eV above that.", "The remaining notes are on the crystal's structure and ground state.", "The magnetic order is undecided, since the lowest states are too close to rank with confidence.", "A distortion to a lower symmetry strains the crystal by up to 0.4%, which is averaged out in the structure that is given."]}, "run_times": {"this_property": ["Our DFT code, r²SCAN single point with density of states (10 atoms, 5×5×5 k-mesh, 12×12×12 k-mesh for the density of states, spin-polarised): 38 s on 16 vCPUs (Intel Xeon)."]}}